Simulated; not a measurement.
{"formula": "LaNiRhAsP", "space_group": "P4/nmm", "property": "electric field gradients and quadrupole couplings", "method": {"name": "r²SCAN", "program": "our DFT code", "known_error": "In our tests on 74 crystals, none a known magnet or with a U, 83 quadrupole couplings lay typically 10% from the measured ones, but small ones can be far off, and in four salts with nearly degenerate d orbitals Fe's Mössbauer splittings were mostly 1.6 to 3 times too large."}, "notes": ["The gradients are for atoms at rest. Vzz is the tensor's principal value of largest size. A coupling is the size of eQVzz/h, for the isotope's tabulated quadrupole moment Q (Stone, IAEA, INDC(NDS)-0833, 2021).", "The gradient at Ni is less sure than the known error says. In our repeats of gradients over 0.3 × 10²¹ V/m² that passed our other checks, our DFT code's and VASP's sizes differed by over a quarter at 17 of 48 sites of Ni and 12 of 44 of Ir, against 4% of all others.", "The gradients are those of the magnetic state, whose order, uneven filling of the orbitals or slight distortion can give a site a gradient or an asymmetry that the structure's symmetry forbids. Where it makes a site's atoms differ, the largest is given. An NQR line leaves out the hyperfine field of that order, which would split it."], "caution": "Some of these results are doubtful; see the notes after them.", "structure": {"origin_choice": 2, "cell": {"a": 4.193, "c": 9.564}, "sites": [["La", "2c", 0.25, 0.25, 0.2525], ["Ni", "2c", 0.25, 0.25, 0.6234], ["Rh", "2a", 0.75, 0.25, 0], ["As", "2b", 0.75, 0.25, 0.5], ["P", "2c", 0.25, 0.25, 0.8629]], "relaxed_in": "r²SCAN", "starting_structure": "a calculated one from the Open Quantum Materials Database"}, "values": {"sites": {"La": {"Vzz_1e21_V_per_m2": 0.05, "asymmetry": 0.0, "isotope": "139La", "quadrupole_coupling_size_MHz": 0.26, "highest_NQR_line_MHz": 0.056}, "Ni": {"Vzz_1e21_V_per_m2": -0.55, "asymmetry": 0.0, "isotope": "61Ni", "quadrupole_coupling_size_MHz": 2.14, "highest_NQR_line_MHz": 1.07}, "Rh": {"Vzz_1e21_V_per_m2": -5.15, "asymmetry": 0.0}, "As": {"Vzz_1e21_V_per_m2": -12.5, "asymmetry": 0.0, "Vzz_axis": "along c", "isotope": "75As", "quadrupole_coupling_size_MHz": 94.1, "highest_NQR_line_MHz": 47.0}, "P": {"Vzz_1e21_V_per_m2": -0.72, "asymmetry": 0.0}}}, "ground_state": {"method": "r²SCAN", "program": "our DFT code", "energy_above_hull_meV_per_atom": 86, "magnetic_order": "antiferromagnetic", "kind_of_order_is_decided_in_this_method": false}, "notes_on_the_results": {"notes": ["By Löwdin's projections, As's p orbital along the axis of Vzz holds 1.33 electrons, and the two across it 1.15 each on average. These counts move charge from anions to cations, so they compare only between sites with like neighbours, and to about 0.03 electron. In our tests an imbalance of under 0.2 electron followed the gradient poorly.", "At La, Ni, Rh and P, a coarser mesh of k-points may change the gradient by up to a quarter, or by 0.04 × 10²¹ V/m² where it is small.", "The remaining notes are on the crystal's structure and ground state.", "The magnetic order is undecided, since the lowest states are too close to rank with confidence. DFT often gives a metal weak moments that the real one lacks, so this one's may not be real."]}, "run_times": {"this_property": ["Our DFT code, r²SCAN single point with electric field gradients, 2 runs (20 atoms, spin-polarised): 34 s (288 k-points) and 51 s (576 k-points) on 16 vCPUs (AMD EPYC).", "Our DFT code, r²SCAN single point (20 atoms, 288 k-points, spin-polarised): 50 s on 16 vCPUs (AMD EPYC).", "Together these used 36 vCPU-minutes."]}}